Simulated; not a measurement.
{"formula": "CsCuAm2S4", "space_group": "Cmcm", "property": "band gap", "method": {"name": "HSE06, without phonons or spin–orbit coupling", "program": "our DFT code", "known_error": "We have no test on such magnets, and in our tests on four magnetic dioxides of actinides HSE06 missed the measured gap by 0.3 eV on average."}, "notes": ["With americium this gap may depend on the code: in our one test, of its diiodide, VASP's was 0.4 eV narrower than our DFT code's.", "HSE06 with spin–orbit coupling isn't set up here for magnets.", "Spin–orbit coupling, which is left out, splits a partly filled f shell, and may change this gap markedly.", "The remaining notes are on the crystal's structure and ground state.", "Nearly all the compounds of Am from which the hull is built are copies of like elements' compounds, so a missing competing phase is likelier than usual.", "A partly filled 5f shell has several states in r²SCAN, and a calculation can end in one that is up to 0.1 eV per atom above the lowest, with another gap and another ranking of the magnetic orders. In our tests against measurement, r²SCAN bound trivalent americium too weakly, by about 0.8 eV for each Am atom, and tetravalent by 0.4. So it can make americium divalent where it really isn't.", "The ground state's moments on americium are the spins alone, without the orbital moments that spin–orbit coupling brings. In trivalent americium, the usual kind, the orbital moment cancels the spin, so americium may really have no moment.", "r²SCAN puts the filled 5f levels of americium too high and the empty ones too low, which can close a gap, and then makes its magnetic order unreliable.", "r²SCAN+rVV10 can give a metal moments that are too large, or that the real one lacks, and can choose the wrong order."], "caution": "The crystal's structure or ground state is in some doubt; see the notes after the results.", "structure": {"cell": {"a": 4.044, "b": 14.165, "c": 13.873}, "sites": [["Cs", "4c", 0, 0.1019, 0.25], ["Cu", "4c", 0, 0.8296, 0.25], ["Am", "8f", 0, 0.3661, 0.057], ["S", "4a", 0, 0, 0], ["S", "4c", 0, 0.4124, 0.25], ["S", "8f", 0, 0.2566, 0.6095]], "relaxed_in": "r²SCAN+rVV10", "starting_structure": "a guess, made by putting other elements into another crystal's structure, with its cell estimated from like compounds, by learned potentials and a fit to DFT's volumes"}, "values": {"band_gap_eV": 0.64, "gap_type": "direct", "valence_top_at": "Γ", "conduction_bottom_at": "Γ", "least_direct_gap_eV": 0.64, "band_gap_with_spin_orbit_eV": null}, "ground_state": {"method": "r²SCAN+rVV10", "program": "our DFT code", "energy_above_hull_meV_per_atom": 0, "band_gap_eV": 0.0, "band_gap_with_spin_orbit_eV": 0.0, "magnetic_order": "ferromagnetic"}, "notes_on_the_results": {"notes": ["Both edges belong to the majority spin.", "The structure was relaxed as a metal's, since r²SCAN+rVV10 leaves it no gap.", "The remaining notes are on the crystal's structure and ground state.", "Spin–orbit coupling takes the ground state's density of states at the Fermi level from 0.61 to 0.80 per eV per atom. So large a change may come from a sharp peak, and is then unreliable."]}, "run_times": {"this_property": ["Our DFT code, HSE06 single point with band energies, 3 runs (16 atoms, 40 k-points, spin-polarised): from 9.4 min to 27 min (both of those: bands at 10 k-points) on 32 vCPUs (Intel Xeon), summing to 63 min.", "Our DFT code, PBEsol+U single point, 2 runs (16 atoms, 10 k-points, spin-polarised): 26 s to 3.2 min each on 4 vCPUs (Intel Xeon).", "Our DFT code, PBEsol+U search for the lowest filling of the orbitals (16 atoms, 10 k-points, spin-polarised, light settings): 4.8 min on 4 vCPUs (Intel Xeon).", "Together these used 34 vCPU-hours."]}}